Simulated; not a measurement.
{"formula": "Ba3BiTe", "space_group": "P2_1/m", "property": "band gap", "method": {"name": "HSE06, without phonons or spin–orbit coupling", "program": "dft", "known_error": "In our tests HSE06 left no gap in two magnets that are measured to have one of about 1 eV or more."}, "notes": ["The calculation keeps the crystal's symmetry, so it could miss a gap that needs orbitals or charges to order, or atoms to pair.", "The remaining notes are on the crystal's structure and ground state.", "r²SCAN+rVV10 can give a metal moments that are too large, or that the real one lacks, and can choose the wrong order."], "caution": "The crystal's structure or ground state is in some doubt; see the notes after the results.", "values": {"band_gap_eV": 0.0}, "structure": {"cell": {"a": 10.205, "b": 4.824, "c": 10.245, "beta": 103.38}, "sites": [["Ba", "2e", 0.0813, 0.25, 0.3227], ["Ba", "2e", 0.2886, 0.25, 0.0135], ["Ba", "2e", 0.5945, 0.25, 0.3621], ["Bi", "2e", 0.6728, 0.25, 0.7235], ["Te", "2e", 0.1655, 0.25, 0.6704]], "relaxed_in": "r²SCAN+rVV10", "starting_structure": "a calculated one from the Alexandria database"}, "ground_state": {"method": "r²SCAN+rVV10", "program": "dft", "energy_above_hull_meV_per_atom": 110, "band_gap_eV": 0.0, "band_gap_with_spin_orbit_eV": 0.0, "magnetic_order": "ferromagnetic", "kind_of_order_is_decided_in_this_method": false}, "notes_on_the_results": {"notes": ["The valence and conduction bands overlap, by at least 0.55 eV.", "Neither spin has a gap at the Fermi level in HSE06.", "The remaining notes are on the crystal's structure and ground state.", "The magnetic order is undecided, since a rougher run with opposed spins, which are slight within the atomic spheres, ended near or below parallel spins and wasn't followed up.", "Spin–orbit coupling takes the ground state's density of states at the Fermi level from 0.25 to 0.18 per eV per atom."]}, "run_times": {"this_property": ["HSE06 single point with band energies (10 atoms, 48 k-points, bands at 7 k-points, spin-polarised): 90 s on 32 vCPUs (AMD EPYC)."]}}